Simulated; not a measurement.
{"material": "amorphous Ga₀.₉Zr₀.₁O₁.₅₅ on GaN", "family": "amorphous insulators on GaN and silicon carbide", "design": {"channel": "GaN", "host": "Ga", "guest": "Zr", "share": 0.1, "nitrogen": 0}, "what": "one cell of amorphous Ga₀.₉Zr₀.₁O₁.₅₅", "formula": "Ga42Zr5O73", "method": "Quenched from the melt with the learned potential PET-MAD, which also gave the vibrations, and relaxed with its cell in r²SCAN (our DFT code). The gap with vibrations is from one snapshot, so its difference from the gap at rest is noisy. A gap is at Γ. It passes over one filled level for every 20 anions, and up to as many empty ones that are spread over fewer than ten atoms. The optical permittivity is from r²SCAN in VASP.", "check_against_measurements": {"summary": "Barriers for holes were compared with 18 photoemission values from three groups, mostly of simple oxides on GaN. A change of insulator within one group's values was 0.63 eV off, against 1.03 eV for predicting no change, but among the metal oxides alone it was hardly better than predicting no change. Barriers for electrons failed the same check (1.6 eV off, no better than no change), and oxynitrides, the interface's own dipole and the other properties are unchecked.", "properties": {"barrier for holes": {"bar": "missed, with an error in a change of 0.63 eV, where 0.5 was allowed and predicting no change gives 1.03", "least_change_taken_as_resolved": "0.65 eV"}}, "failed": {"barrier for electrons": "an error in a change of 1.63 eV, against a bar of 0.50 and 1.60 for predicting no change"}}, "known_limit": "Against 12 measured cases on GaN and SiC, ten of this method's conduction edges were within about 0.8 eV, as often high as low. MgO's was about 3 eV too low, and that of an oxide of Al and Ti 1.5 eV too high. So a change in the barrier for electrons between insulators was no better than predicting none.", "caveats": ["By our own rule, a cell is partly crystallised if its cations' strongest Bragg peak is over half a perfect crystal's. Glassy ones have 0.15 to 0.4 of it, and some lie between.", "The hybrid's gaps of these glasses can miss those of real films by about 2 eV either way. Silica's is 9.9 eV against a measured 8.9 (Afanas'ev and Stesmans, 2000), and MgO's barriers on GaN are 2.3 eV for holes and 0.1 for electrons, against a measured 1.2 and 2.8 (Supardan and colleagues, 2019)."], "quench_ps": 15.0, "partly_crystallised": false, "density_g_cm3": 4.987, "optical_permittivity_zz": 3.527, "gap_ev": {"r2scan": 3.018, "hse06": 4.131, "dielectric_dependent_pbe0": 5.201, "dielectric_dependent_pbe0_with_vibrations": 4.936}, "cations": {"Ga": {"anions_around": 4.476, "median_bond_angstrom": 1.88}, "Zr": {"anions_around": 6.6, "median_bond_angstrom": 2.147}}, "largest_force_left_ev_angstrom": 0.052, "structure_from_learned_potential": {"lattice_angstrom": [[11.522, 0.0, 0.0], [0.0, 11.522, 0.0], [0.0, 0.0, 11.522]], "sites_fractional": [["O", 0.5427, 0.5159, 0.1271], ["O", 0.3259, 0.0574, 0.1226], ["O", 0.354, 0.4878, 0.5341], ["O", 0.5739, 0.8775, 0.8246], ["O", 0.0243, 0.4924, 0.5501], ["Ga", 0.42, 0.8623, 0.3584], ["Ga", 0.8006, 0.723, 0.056], ["O", 0.9295, 0.4104, 0.2993], ["O", 0.7361, 0.9609, 0.2936], ["O", 0.3832, 0.7646, 0.7342], ["O", 0.1415, 0.0903, 0.9709], ["O", 0.4662, 0.0487, 0.7234], ["Ga", 0.4668, 0.751, 0.5975], ["O", 0.9794, 0.4816, 0.8237], ["Ga", 0.6533, 0.2622, 0.9903], ["O", 0.4127, 0.9264, 0.961], ["Ga", 0.6099, 0.5412, 0.9808], ["O", 0.3828, 0.6274, 0.2826], ["O", 0.1493, 0.7031, 0.6374], ["Ga", 0.6656, 0.1345, 0.2293], ["Ga", 0.4652, 0.0705, 0.0355], ["Zr", 0.8479, 0.241, 0.7533], ["Ga", 0.6483, 0.9046, 0.4527], ["Ga", 0.0315, 0.4109, 0.1844], ["Ga", 0.1978, 0.7401, 0.4931], ["O", 0.1883, 0.46, 0.6891], ["O", 0.1791, 0.4328, 0.2485], ["O", 0.8224, 0.1649, 0.2076], ["Ga", 0.6587, 0.5454, 0.5589], ["O", 0.2124, 0.3182, 0.4537], ["Zr", 0.1265, 0.0723, 0.8044], ["O", 0.0153, 0.9392, 0.8649], ["O", 0.0875, 0.8454, 0.4414], ["Ga", 0.2281, 0.5856, 0.2551], ["O", 0.7007, 0.6204, 0.6924], ["Ga", 0.8993, 0.1829, 0.0638], ["Zr", 0.1172, 0.6611, 0.0257], ["O", 0.1935, 0.0646, 0.4533], ["O", 0.7085, 0.0254, 0.548], ["O", 0.5679, 0.0251, 0.1588], ["Ga", 0.7932, 0.1398, 0.4753], ["Ga", 0.4066, 0.9194, 0.7955], ["Ga", 0.9327, 0.505, 0.4228], ["Ga", 0.8857, 0.0139, 0.2478], ["O", 0.6831, 0.8371, 0.0432], ["Ga", 0.4974, 0.3754, 0.1933], ["O", 0.4981, 0.9894, 0.425], ["O", 0.6099, 0.2699, 0.1449], ["O", 0.5337, 0.6316, 0.5052], ["O", 0.0067, 0.2281, 0.8217], ["Ga", 0.5425, 0.814, 0.9672], ["O", 0.7758, 0.4083, 0.761], ["Ga", 0.0373, 0.3766, 0.9291], ["Ga", 0.909, 0.9545, 0.7516], ["Ga", 0.4302, 0.6393, 0.1173], ["O", 0.1739, 0.1859, 0.2265], ["O", 0.7679, 0.7846, 0.4803], ["O", 0.1961, 0.3425, 0.9204], ["O", 0.3654, 0.173, 0.932], ["O", 0.3512, 0.7891, 0.4873], ["Ga", 0.1857, 0.4652, 0.5212], ["Ga", 0.2485, 0.3391, 0.7713], ["O", 0.2769, 0.6063, 0.0837], ["Ga", 0.0487, 0.9986, 0.4894], ["O", 0.2409, 0.9316, 0.7762], ["O", 0.5047, 0.6578, 0.9601], ["O", 0.8075, 0.2591, 0.9571], ["O", 0.4189, 0.2124, 0.5499], ["O", 0.6268, 0.2132, 0.7397], ["O", 0.4108, 0.3332, 0.7502], ["Ga", 0.7973, 0.7368, 0.6323], ["O", 0.8021, 0.0725, 0.7795], ["O", 0.1917, 0.5989, 0.4188], ["O", 0.0257, 0.2853, 0.0717], ["Ga", 0.0204, 0.9126, 0.033], ["Ga", 0.8301, 0.5553, 0.8025], ["O", 0.5695, 0.8061, 0.3344], ["O", 0.6526, 0.1839, 0.3843], ["Ga", 0.4728, 0.1844, 0.8094], ["O", 0.923, 0.0603, 0.4068], ["O", 0.5857, 0.4132, 0.6061], ["O", 0.1477, 0.665, 0.8536], ["O", 0.4708, 0.4009, 0.3485], ["O", 0.5912, 0.396, 0.9138], ["Ga", 0.2206, 0.7708, 0.7619], ["Ga", 0.262, 0.0648, 0.2899], ["O", 0.0357, 0.5043, 0.0512], ["Ga", 0.7793, 0.6814, 0.3575], ["Ga", 0.4998, 0.1462, 0.4273], ["Ga", 0.636, 0.8688, 0.1978], ["Ga", 0.4372, 0.5456, 0.4068], ["O", 0.7877, 0.8637, 0.7216], ["O", 0.8498, 0.2369, 0.5833], ["O", 0.9521, 0.7574, 0.0261], ["Ga", 0.2551, 0.1862, 0.5368], ["Ga", 0.2725, 0.3052, 0.2961], ["O", 0.5811, 0.8576, 0.5996], ["O", 0.7595, 0.5985, 0.9515], ["Ga", 0.0622, 0.5717, 0.7075], ["O", 0.2898, 0.9046, 0.2753], ["O", 0.3738, 0.1745, 0.333], ["O", 0.9157, 0.0267, 0.0708], ["O", 0.0221, 0.0113, 0.648], ["O", 0.4517, 0.8012, 0.1292], ["Ga", 0.4353, 0.365, 0.5891], ["Zr", 0.2343, 0.2122, 0.0515], ["O", 0.3553, 0.3184, 0.1475], ["O", 0.9377, 0.6595, 0.3628], ["O", 0.579, 0.1315, 0.9382], ["Ga", 0.3107, 0.8918, 0.1031], ["O", 0.2153, 0.1948, 0.6935], ["O", 0.7668, 0.5405, 0.4436], ["Ga", 0.0289, 0.7757, 0.3058], ["Ga", 0.6221, 0.3708, 0.7554], ["Zr", 0.6469, 0.9945, 0.7161], ["O", 0.1161, 0.6877, 0.2099], ["O", 0.1713, 0.8448, 0.0394], ["O", 0.7434, 0.7135, 0.2085], ["O", 0.9185, 0.6579, 0.7082], ["O", 0.9955, 0.9016, 0.2207]]}, "structure_after_r2scan": {"lattice_angstrom": [[11.458, -0.013, 0.053], [-0.013, 11.474, -0.135], [0.053, -0.135, 11.532]], "sites_fractional": [["O", 0.5421, 0.5202, 0.1255], ["O", 0.3239, 0.0581, 0.1151], ["O", 0.3526, 0.4865, 0.5416], ["O", 0.5836, 0.8839, 0.8254], ["O", 0.0235, 0.4982, 0.5503], ["Ga", 0.4206, 0.8544, 0.3533], ["Ga", 0.8084, 0.7248, 0.0552], ["O", 0.9344, 0.4054, 0.3046], ["O", 0.7444, 0.9509, 0.3002], ["O", 0.3907, 0.7582, 0.7353], ["O", 0.1214, 0.0776, 0.9907], ["O", 0.4653, 0.0432, 0.7199], ["Ga", 0.4689, 0.75, 0.5942], ["O", 0.9756, 0.4798, 0.8257], ["Ga", 0.646, 0.2662, 0.9881], ["O", 0.4216, 0.9253, 0.9636], ["Ga", 0.6122, 0.5446, 0.9801], ["O", 0.3839, 0.6405, 0.2838], ["O", 0.1538, 0.6991, 0.6388], ["Ga", 0.6704, 0.1529, 0.2322], ["Ga", 0.4719, 0.0612, 0.0552], ["Zr", 0.8584, 0.2427, 0.7589], ["Ga", 0.651, 0.9024, 0.4514], ["Ga", 0.0333, 0.4102, 0.187], ["Ga", 0.1977, 0.7378, 0.4942], ["O", 0.1833, 0.4549, 0.6917], ["O", 0.1867, 0.4315, 0.2368], ["O", 0.8286, 0.1676, 0.215], ["Ga", 0.6556, 0.5396, 0.5572], ["O", 0.2102, 0.3199, 0.4488], ["Zr", 0.1451, 0.0706, 0.8119], ["O", 0.0223, 0.9377, 0.8595], ["O", 0.0865, 0.8425, 0.4464], ["Ga", 0.2307, 0.5865, 0.2507], ["O", 0.7001, 0.6176, 0.6899], ["Ga", 0.8977, 0.1772, 0.0649], ["Zr", 0.1173, 0.6637, 0.0273], ["O", 0.1947, 0.0649, 0.4479], ["O", 0.7069, 0.0297, 0.5451], ["O", 0.5841, 0.031, 0.1626], ["Ga", 0.7956, 0.1433, 0.478], ["Ga", 0.4142, 0.9149, 0.7969], ["Ga", 0.9325, 0.5078, 0.4235], ["Ga", 0.8881, 0.0135, 0.251], ["O", 0.6901, 0.8391, 0.0448], ["Ga", 0.4899, 0.3786, 0.1793], ["O", 0.4995, 0.9851, 0.4204], ["O", 0.6177, 0.2823, 0.1476], ["O", 0.5314, 0.6248, 0.5024], ["O", 0.014, 0.2304, 0.8306], ["Ga", 0.5532, 0.8161, 0.9642], ["O", 0.7734, 0.404, 0.7641], ["Ga", 0.0355, 0.3832, 0.9354], ["Ga", 0.9176, 0.9572, 0.7472], ["Ga", 0.4328, 0.646, 0.1183], ["O", 0.176, 0.189, 0.2266], ["O", 0.7691, 0.7806, 0.4808], ["O", 0.1944, 0.3533, 0.9288], ["O", 0.3013, 0.1529, 0.8835], ["O", 0.3519, 0.7891, 0.4873], ["Ga", 0.1833, 0.4634, 0.5247], ["Ga", 0.2388, 0.3343, 0.7767], ["O", 0.2807, 0.6092, 0.0822], ["Ga", 0.0514, 0.9993, 0.4903], ["O", 0.2476, 0.9232, 0.7831], ["O", 0.5083, 0.6622, 0.9599], ["O", 0.8004, 0.2473, 0.9591], ["O", 0.4142, 0.213, 0.5476], ["O", 0.6199, 0.2028, 0.7529], ["O", 0.4052, 0.3318, 0.7554], ["Ga", 0.7979, 0.7348, 0.6321], ["O", 0.808, 0.0756, 0.7768], ["O", 0.2033, 0.5934, 0.4184], ["O", 0.0219, 0.2848, 0.0731], ["Ga", 0.0302, 0.927, 0.026], ["Ga", 0.8279, 0.5538, 0.8003], ["O", 0.5738, 0.8001, 0.3339], ["O", 0.6521, 0.1889, 0.389], ["Ga", 0.4489, 0.1788, 0.8069], ["O", 0.9253, 0.0623, 0.4114], ["O", 0.585, 0.4056, 0.6073], ["O", 0.1488, 0.6587, 0.8536], ["O", 0.432, 0.4057, 0.3281], ["O", 0.5904, 0.3994, 0.9131], ["Ga", 0.2269, 0.7631, 0.7649], ["Ga", 0.2608, 0.0664, 0.2885], ["O", 0.0308, 0.5076, 0.0576], ["Ga", 0.7781, 0.6787, 0.3551], ["Ga", 0.4982, 0.1416, 0.4271], ["Ga", 0.6444, 0.8656, 0.2013], ["Ga", 0.4197, 0.5494, 0.4085], ["O", 0.7931, 0.8695, 0.7126], ["O", 0.8524, 0.239, 0.5888], ["O", 0.959, 0.7636, 0.0284], ["Ga", 0.2483, 0.1904, 0.5326], ["Ga", 0.2824, 0.3093, 0.2939], ["O", 0.5826, 0.8578, 0.5979], ["O", 0.7619, 0.601, 0.9502], ["Ga", 0.0628, 0.572, 0.7135], ["O", 0.2921, 0.9064, 0.272], ["O", 0.3799, 0.1728, 0.3249], ["O", 0.9038, 0.0189, 0.0725], ["O", 0.0347, 0.0143, 0.6494], ["O", 0.4572, 0.8077, 0.1341], ["Ga", 0.4306, 0.3647, 0.5975], ["Zr", 0.2223, 0.2109, 0.0493], ["O", 0.3602, 0.3036, 0.1252], ["O", 0.9382, 0.6591, 0.3579], ["O", 0.5284, 0.1626, 0.9519], ["Ga", 0.3122, 0.8898, 0.1027], ["O", 0.2038, 0.1983, 0.685], ["O", 0.7651, 0.5372, 0.4406], ["Ga", 0.0289, 0.7806, 0.3056], ["Ga", 0.6204, 0.3612, 0.7554], ["Zr", 0.6511, 0.0001, 0.7118], ["O", 0.1198, 0.6909, 0.2119], ["O", 0.1765, 0.8423, 0.0355], ["O", 0.7476, 0.7087, 0.2049], ["O", 0.918, 0.6579, 0.7116], ["O", 0.0101, 0.9129, 0.2273]]}, "run_times": ["r²SCAN and HSE06 on the channel's crystal in our DFT code (4 atoms): 11 s on 16 vCPUs (Intel Xeon).", "melt, quench and vibrations of the glass with PET-MAD, 6 runs (120 atoms): 2,066 to 2,532 s each on 4 vCPUs (AMD EPYC).", "r²SCAN relaxation of the glass in our DFT code, 6 runs (120 atoms): 149 to 357 s each on 16 vCPUs (AMD EPYC, Intel Xeon).", "levels of the glass in our DFT code, once with HSE06 and twice with dielectric-dependent PBE0, 6 runs (120 atoms): 392 to 522 s each on 16 vCPUs (AMD EPYC).", "melt and quench of the insulator on the channel with PET-MAD, 10 runs (302 atoms): 672 to 1,712 s each on 16 vCPUs (AMD EPYC, Intel Xeon).", "r²SCAN relaxation of the stack in our DFT code, 10 runs (392 atoms): 501 to 962 s each on 16 vCPUs (Intel Xeon)."]}